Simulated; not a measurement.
{"formula": "AgAsS2", "space_group": "P2_1", "property": "spin–orbit splittings at the band edges", "method": {"name": "r²SCAN with spin–orbit coupling", "program": "dft", "known_error": "In our tests on 11 semiconductors with no atom heavier than tellurium, r²SCAN's split-off energies were typically 5% under the measured ones (in Carrier and Wei, arXiv:cond-mat/0403409), while its gaps are usually too narrow, and its spin splittings have had only one test against measurement (Sakano et al., arXiv:1205.3005)."}, "notes": ["The bands, and so the gap, were made self-consistent with spin–orbit coupling, with no atom moved.", "Coordinates of k are in the reciprocal axes of the conventional cell.", "The remaining notes are on the crystal's structure and ground state.", "r²SCAN puts Cu's and Ag's filled d levels too high, so such a compound's gap is typically 0.6 to 1.1 eV too narrow, and can close."], "caution": "The crystal's structure or ground state is in some doubt; see the notes after the results.", "values": {"r²SCAN_gap_without_the_coupling_eV": 1.25, "r²SCAN_gap_with_the_coupling_eV": 1.23, "valence_top_at": "near k = (0.5, 0.35, 0)", "conduction_bottom_at": "near k = (0.5, 0, −0.02)", "valence_spin_splitting_meV": 28, "conduction_spin_splitting_meV": 2, "conduction_spin_splitting_coefficient_α_eV_Å": 0.09}, "measured": ["Measured on AgAsS2 (phase not stated): band gap 2.08 eV (295 K, indirect, polarization perpendicular to crystal axis, indirect absorption edge).", "Measured on AgAsS2 (phase not stated): band gap 2.11 eV (295 K, indirect, polarization parallel to crystal axis, indirect absorption edge)."], "structure": {"cell": {"a": 5.248, "b": 4.359, "c": 7.577, "beta": 91.95}, "sites": [["Ag", "2a", 0.1497, 0, 0.1036], ["As", "2a", 0.2792, -0.0091, 0.6134], ["S", "2a", 0.2989, 0.636, 0.3797], ["S", "2a", 0.3037, 0.6821, 0.8473]], "relaxed_in": "r²SCAN", "starting_structure": "a calculated one from the Alexandria database"}, "ground_state": {"method": "r²SCAN", "program": "dft", "energy_above_hull_meV_per_atom": 30, "magnetic_order": "none"}, "notes_on_the_results": {"notes": ["Without the coupling, neither edge is a threefold level that lies clear of the other bands, so no split-off energy is given.", "Spins at the valence edge: the band's two branches lie 28 meV apart, with their spins along [0 1 0]. The edge is a valley away from the k-points at which time reversal makes them meet, so it has no linear coefficient. Of such points the band comes nearest to the edge at the zone-boundary point k = (0.5, 0, −0.5), 19 meV lower, near which its branches part by 2αk, with α of 0.09 eV Å roughly along [3 0 1] and next to nothing across it.", "Spins at the conduction edge: the band's two branches lie 2.3 meV apart. The edge lies 0.013 Å⁻¹ from the zone-boundary point k = (0.5, 0, 0), where time reversal makes them meet, and under 1 meV lower than the band there. Near that point they part by 2αk, with a linear coefficient α of 0.09 eV Å roughly along [0 0 1], under 0.05 along [0 1 0], and next to nothing at right angles to both. The spins point towards the point or away from it, in a radial pattern, one way where k lies roughly along [1 0 −3] and the other way where it lies across that. Their component along any one axis makes up at most 77% of their squared length, with each direction of k weighted by its splitting squared. Rashba's pattern makes up 2% of the spins' squared length, with the same weights.", "The remaining notes are on the crystal's structure and ground state.", "The crystal lies 30 meV per atom above another structure of this formula, a measured one (COD 9008166) in space group R-3."]}, "run_times": {"this_property": ["r²SCAN+SOC single point with band energies (8 atoms, 60 k-points, with a search for the band edges over many further k-points): 31 s on 16 vCPUs (Intel Xeon)."]}}